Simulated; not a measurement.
{"guest": "Pd", "face": "Ni(100)", "about": "Pd in place of Ni, from the face inwards. That bears on whether it gathers at the face of a growing film of Ni, or is buried in it.", "method": "Plane-wave PAW DFT in VASP 6.6.1, with its usual datasets at 450 eV. rev-vdW-DF2 made the structures, from the proposals of the learned potential PET-MAD. RPBE, BEEF-vdW and r²SCAN+rVV10 are single points on those, with all lengths scaled to each one's own lattice. The face is an ideal one, in a small cell with no other defect, and energies are electronic unless they say otherwise. The slab is Ni63, 10.4 Å thick with its lowest 18 atoms held, in a cell of 0.55 nm² by 24 Å. Its k-mesh is 3×3 for structures and 5×5 for energies, which are extrapolated from a Gaussian smearing of 0.2 eV, and have a dipole correction. The slab is a ferromagnet in every run, and rev-vdW-DF2's nonlocal term has its form for spin. Against rev-vdW-DF2's, lengths are +1.8% in RPBE, +1.2% in BEEF-vdW, -0.6% in r²SCAN+rVV10. The guest is counted from solid Pd, and the atom that it replaces from ferromagnetic solid Ni.", "search": "One Ni atom was replaced in each of 4 of its planes. At each site, PET-MAD relaxed 32 starts up to 1.5 Å off the site, and DFT the lowest one or two that stayed within 2.4 Å of it and left the other atoms on theirs. Any structure in which whole planes of the film had slid was set aside, even if lower, since these values are for the unfaulted film. The guest may be lower between the atoms, on top of the face, or where a neighbour has filled the site, none of which is sought here, and nor is any barrier.", "known_errors": ["Our check against measurements, mostly quoted ones, had only lone atoms in pure metals, with no halogen and only two on a lattice site. It added the interstitials' zero-point energies. For the deepest H's energy against the enthalpy of solution in the bulk, in 14 cases (H), rev-vdW-DF2 was off by a mean 0.11 eV (24% of their mean size), and by 21% in the changes between them, which met our mark. The first figure is 42% in RPBE, 52% in BEEF-vdW and 23% in r²SCAN+rVV10. For the face's state against the deepest, beside the enthalpy of segregation, in 15 cases (C, S, Si and H), rev-vdW-DF2 was off by a mean 0.29 eV (23% of their mean size), and by 56% in the changes between them, which missed our mark. The first figure is 25% in RPBE, 25% in BEEF-vdW and 30% in r²SCAN+rVV10. Those on a lattice site were off by 0.70 eV (50%) and 0.75 eV (79%), against measurements that we had marked beforehand as weak.", "In random samples, the differences between a case's states and tops moved by a mean 0.01 eV (1% of their mean size) and at most 0.10 eV, in 174 cases, with two more k-points each way in rev-vdW-DF2. Lone atoms' formation energies then moved by a mean 0.01 eV (1% of their mean size) and at most 0.14 eV, in 171 cases. The Bader charges' grid wasn't tested.", "Our DFT code, a second code with its own datasets, differed on the energies between states and tops by a mean 0.02 eV (1% of their mean size) and at most 0.14 eV, in 122 cases, and in r²SCAN+rVV10 by a mean 0.02 eV (1% of their mean size) and at most 0.15 eV, in 122 cases. It didn't repeat the formation energies.", "On lattice sites, a larger slab moved those differences in rev-vdW-DF2 by a mean 0.11 eV (13% of their mean size) and at most 0.53 eV, in 18 cases, and the formation energies by a mean 0.09 eV (5% of their mean size) and at most 0.59 eV, in 20 cases.", "Between the atoms, a larger slab moved those differences in rev-vdW-DF2 by a mean 0.08 eV (4% of their mean size) and at most 0.37 eV, in 9 cases, and the formation energies by a mean 0.05 eV (4% of their mean size) and at most 0.20 eV, in 9 cases.", "With three times the starts, on the same potential, 1 of 119 states and 1 of 15 tops were new or over 0.05 eV lower."], "sites": [{"site_under_the_outermost_atoms_Å": 0.0, "the_guest_lies": "in the site", "formation_energy_eV": {"rev-vdW-DF2": -0.31, "RPBE": -0.37, "BEEF-vdW": -0.34, "r²SCAN+rVV10": -0.39, "range": "0.08 eV, 23% of their mean size", "signs": "agree"}, "energy_over_that_at_5.2_Å_eV": {"rev-vdW-DF2": -0.55, "RPBE": -0.57, "BEEF-vdW": -0.61, "r²SCAN+rVV10": -0.66, "range": "0.11 eV, 18% of their mean size", "signs": "agree"}, "in_rev-vdW-DF2": {"move_off_the_site_Å": 0.25, "height_over_the_clean_face's_outermost_atoms_Å": 0.25, "nearest_neighbours_Å": {"Ni": [2.53, 2.53, 2.53, 2.53, 2.6, 2.6, 2.6, 2.6]}, "bader_charge_e": -0.27, "largest_move_of_a_film_atom_Å": 0.05, "change_of_the_cell's_moment_μB": -0.3, "it_and_its_neighbours_Å": "Pd 0.00 0.00 0.25; Ni 2.52 0.00 0.01; Ni -2.52 0.00 0.01; Ni 0.00 2.52 0.01; Ni 0.00 -2.52 0.01; Ni 1.23 1.23 -1.68; Ni 1.23 -1.23 -1.68; Ni -1.23 1.23 -1.68; Ni -1.23 -1.23 -1.68"}}, {"site_under_the_outermost_atoms_Å": 1.7, "the_guest_lies": "in the site", "formation_energy_eV": {"rev-vdW-DF2": 0.3, "RPBE": 0.26, "BEEF-vdW": 0.32, "r²SCAN+rVV10": 0.31, "range": "0.06 eV, 20% of their mean size", "signs": "agree"}, "energy_over_that_at_5.2_Å_eV": {"rev-vdW-DF2": 0.06, "RPBE": 0.06, "BEEF-vdW": 0.05, "r²SCAN+rVV10": 0.04, "range": "0.02 eV, of values near zero", "signs": "agree"}, "in_rev-vdW-DF2": {"move_off_the_site_Å": 0.05, "height_over_the_clean_face's_outermost_atoms_Å": -1.64, "nearest_neighbours_Å": {"Ni": [2.5, 2.5, 2.5, 2.5, 2.5, 2.5, 2.5, 2.5, 2.55, 2.55, 2.55, 2.55]}, "bader_charge_e": -0.3, "largest_move_of_a_film_atom_Å": 0.11, "change_of_the_cell's_moment_μB": -0.2, "it_and_its_neighbours_Å": "Pd 0.00 0.00 -1.64; Ni -1.28 1.28 0.09; Ni 1.28 -1.28 0.09; Ni -1.28 -1.28 0.09; Ni 1.28 1.28 0.09; Ni -2.50 0.00 -1.66; Ni 0.00 -2.50 -1.66; Ni 0.00 2.50 -1.66; Ni 2.50 0.00 -1.66; Ni -1.25 -1.25 -3.46; Ni 1.25 -1.25 -3.46; Ni -1.25 1.25 -3.46; Ni 1.25 1.25 -3.46"}}, {"site_under_the_outermost_atoms_Å": 3.4, "the_guest_lies": "in the site", "formation_energy_eV": {"rev-vdW-DF2": 0.24, "RPBE": 0.19, "BEEF-vdW": 0.26, "r²SCAN+rVV10": 0.25, "range": "0.07 eV, 30% of their mean size", "signs": "agree"}, "energy_over_that_at_5.2_Å_eV": {"rev-vdW-DF2": 0.0, "RPBE": -0.01, "BEEF-vdW": -0.01, "r²SCAN+rVV10": -0.02, "range": "0.02 eV, of values near zero", "signs": "too near zero to tell"}, "in_rev-vdW-DF2": {"move_off_the_site_Å": 0.03, "height_over_the_clean_face's_outermost_atoms_Å": -3.42, "nearest_neighbours_Å": {"Ni": [2.51, 2.51, 2.51, 2.51, 2.53, 2.53, 2.53, 2.53, 2.53, 2.53, 2.53, 2.53]}, "bader_charge_e": -0.31, "largest_move_of_a_film_atom_Å": 0.09, "change_of_the_cell's_moment_μB": -0.2, "it_and_its_neighbours_Å": "Pd 0.00 0.00 -3.42; Ni 0.00 -2.51 -3.42; Ni -2.51 0.00 -3.42; Ni 2.51 0.00 -3.42; Ni 0.00 2.51 -3.42; Ni -1.26 -1.26 -5.21; Ni 1.26 -1.26 -5.21; Ni -1.26 1.26 -5.21; Ni 1.26 1.26 -5.21; Ni -1.26 -1.26 -1.61; Ni 1.26 -1.26 -1.61; Ni -1.26 1.26 -1.61; Ni 1.26 1.26 -1.61"}}, {"site_under_the_outermost_atoms_Å": 5.2, "the_guest_lies": "in the site", "formation_energy_eV": {"rev-vdW-DF2": 0.24, "RPBE": 0.2, "BEEF-vdW": 0.27, "r²SCAN+rVV10": 0.27, "range": "0.07 eV, 29% of their mean size", "signs": "agree"}, "in_rev-vdW-DF2": {"move_off_the_site_Å": 0.03, "height_over_the_clean_face's_outermost_atoms_Å": -5.16, "nearest_neighbours_Å": {"Ni": [2.51, 2.51, 2.51, 2.51, 2.53, 2.53, 2.53, 2.53, 2.53, 2.53, 2.53, 2.53]}, "bader_charge_e": -0.31, "largest_move_of_a_film_atom_Å": 0.09, "change_of_the_cell's_moment_μB": -0.2, "it_and_its_neighbours_Å": "Pd 0.00 0.00 -5.16; Ni -2.51 0.00 -5.17; Ni 0.00 2.51 -5.17; Ni 0.00 -2.51 -5.17; Ni 2.51 0.00 -5.17; Ni -1.26 1.26 -3.37; Ni -1.26 -1.26 -3.37; Ni 1.26 1.26 -3.37; Ni 1.26 -1.26 -3.37; Ni -1.26 1.26 -6.96; Ni -1.26 -1.26 -6.96; Ni 1.26 1.26 -6.96; Ni 1.26 -1.26 -6.96"}}], "run_times": ["rev-vdW-DF2 single points on a crystal at several volumes in VASP, 2 runs (1 atoms): 356 to 374 s each on 16 vCPUs (AMD EPYC).", "RPBE single points on a crystal at several volumes in VASP, 2 runs (1 atoms): 25 to 41 s each on 16 vCPUs (AMD EPYC).", "BEEF-vdW single points on a crystal at several volumes in VASP, 2 runs (1 atoms): 225 to 380 s each on 16 vCPUs (AMD EPYC, Intel Xeon).", "r²SCAN+rVV10 single points on a crystal at several volumes in VASP, 2 runs (1 atoms): 84 to 106 s each on 16 vCPUs (AMD EPYC).", "a search with the learned potential PET-MAD, 5 runs (63 atoms): 53 to 92 s each on 16 vCPUs (AMD EPYC, Intel Xeon).", "rev-vdW-DF2 relaxation of a slab in VASP, with the learned potential PET-MAD choosing the steps, 7 runs (63 atoms): 2,021 to 4,190 s each on 16 vCPUs (AMD EPYC, Intel Xeon).", "rev-vdW-DF2 single point on a slab in VASP, with Bader's charges by critic2, 5 runs (63 atoms): 1,643 to 5,968 s each on 16 vCPUs (AMD EPYC, Intel Xeon).", "RPBE, BEEF-vdW and r²SCAN+rVV10 single points on a slab in VASP, 5 runs (63 atoms): 11,805 to 15,541 s each on 16 vCPUs (AMD EPYC, Intel Xeon)."]}